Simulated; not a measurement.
{"formula": "Hg2ZnO3", "space_group": "Cmc2_1", "property": "plasma frequency and Fermi velocity", "method": {"name": "r²SCAN", "program": "The DFT code and BoltzTraP2 26.3.1", "known_error": "In our tests on 28 metals, its plasma frequencies missed the measured ones by 13% in the median and were mostly too high, most of all in the magnets Fe and FeSn, at 1.7 and 2.6 times the measured."}, "notes": ["BoltzTraP2 interpolated the bands from 9605 irreducible k-points. The sums over the Fermi surface are at 300 K, without spin–orbit coupling. The plasma frequency is Drude's, unscreened. All electrons are taken to have one mean free path λ, which isn't calculated. Correlations that make electrons heavier are left out."], "caution": "Some of these results are doubtful; see the notes after them.", "values": {"plasma_frequency_eV": 0.33, "rms_fermi_velocity_1e5_m_per_s": 1.88, "resistivity_times_mean_free_path_1e-16_ohm_m2": 978, "lowest_plasma_frequency_eV": 0.22, "highest_plasma_frequency_eV": 0.41, "resistivity_times_mean_free_path_along_best_axis_1e-16_ohm_m2": 595, "resistivity_times_mean_free_path_along_worst_axis_1e-16_ohm_m2": null}, "structure": {"cell": {"a": 10.633, "b": 6.261, "c": 5.542}, "sites": [["Hg", "8b", 0.161, 0.1674, 0], ["Zn", "4a", 0, 0.3431, 0.484], ["O", "4a", 0, 0.3736, 0.1298], ["O", "8b", 0.1503, 0.1827, 0.5757]], "relaxed_in": "r²SCAN", "starting_structure": "a calculated one from the Alexandria database"}, "ground_state": {"method": "r²SCAN", "program": "dft", "energy_above_hull_meV_per_atom": 115, "magnetic_order": "none"}, "notes_on_the_results": {"notes": ["The plasma frequency is 0.41 eV along a, 0.34 along b and 0.22 along c, with a root mean square of 0.33.", "The resistivity times λ is 595 × 10⁻¹⁶ Ω m² along a, 968 along b and 2800 along c, with a harmonic mean of 978. A product of over 999 isn't given as a value, since it is only rough, and the k-mesh's noise can make it far too low.", "In this method it has few carriers, whose number rests on a slight overlap of the bands, so these figures are only rough.", "The remaining notes are on the crystal's structure and ground state.", "The ground state's bands, in r²SCAN, touch or overlap only slightly, and that functional can close a real gap."]}, "run_times": {"this_property": ["r²SCAN single point with band energies, 20 runs (12 atoms, 240 k-points): from 12 s (bands at 84 k-points) to 66 s (bands at 1,264 k-points) on 16 vCPUs (AMD EPYC), summing to 15 min.", "BoltzTraP2, band interpolation and Boltzmann transport, 4 runs (12 atoms): from 2 s (4 bands, 84 irreducible k-points) to 9 s (5 bands, 1,264 irreducible k-points) on 4 vCPUs (AMD EPYC), summing to 17 s.", "BoltzTraP2, band interpolation and Boltzmann transport, 2 runs (12 atoms, 5 bands): 28 s (3,540 irreducible k-points) and 4.3 min (9,605 irreducible k-points) on 32 vCPUs (AMD EPYC).", "Together these used 6.5 vCPU-hours."]}}